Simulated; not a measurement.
{"formula": "BiNiRhO6", "space_group": "P4_2nm", "property": "refractive index and optical absorption", "method": {"name": "r²SCAN+U by independent particles, moved to HSE06's gap, without excitons, local fields, phonons or spin–orbit coupling", "program": "dft", "known_error": "We have no test on magnets, and in our tests on 54 other crystals with direct gaps over 1.2 eV, it missed the refractive index measured below the gap by 3% on average."}, "notes": ["Spin–orbit coupling, which is left out, may change the gap and this spectrum.", "The onsets share the error of HSE06's gap. In our tests on 44 magnetic insulators of 3d metals, HSE06 missed the measured gap, mostly an edge of absorption, by 0.7 eV on average, and was usually too wide.", "The remaining notes are on the crystal's structure and ground state.", "The magnetic orders were compared without spin–orbit coupling, which is strong on Rh, and can change which is lowest.", "r²SCAN+U can choose the wrong magnetic order, or give one to a crystal that really has none."], "caution": "Some of these results are doubtful; see the notes after them.", "structure": {"cell": {"a": 4.659, "c": 9.504}, "sites": [["Bi", "2a", 0, 0, 0], ["Ni", "2a", 0, 0, 0.3312], ["Rh", "2a", 0, 0, 0.6675], ["O", "4c", 0.1818, 0.1818, 0.5024], ["O", "4c", 0.1952, 0.1952, 0.8199], ["O", "4c", 0.207, 0.207, 0.1712]], "relaxed_in": "r²SCAN+U (U = 2.4 eV on Ni)", "starting_structure": "a calculated one from the Alexandria database"}, "values": {"refractive_index_at_long_wavelengths": 3.4, "electronic_permittivity": 11.6, "refractive_index_at_589_nm": 3.23, "refractive_index_at_589_nm_by_polarisation": {"across c": 2.78, "along c": 3.99}, "birefringence_at_long_wavelengths": 0.183, "birefringence_at_589_nm": 1.209, "abbe_number": null, "onset_of_direct_absorption_at_1_per_μm_eV": 1.18, "onset_above_band_gap_eV": 0.07, "onset_of_direct_absorption_at_10_per_μm_eV": 1.33, "direct_absorption_at_589_nm_per_μm": 31, "efficiency_of_an_ideal_solar_cell_0.5_μm_thick_by_direct_absorption_percent": 30.6}, "ground_state": {"method": "r²SCAN+U", "program": "dft", "energy_above_hull_meV_per_atom": 55, "magnetic_order": "antiferromagnetic"}, "notes_on_the_results": {"notes": ["Every transition is moved up by 0.72 eV, which makes the least direct gap 1.18 eV, as in HSE06. The band gap in HSE06 is 1.11 eV, and without phonons nothing is absorbed between the two.", "The transition across r²SCAN+U's least direct gap is weak: its Kane energy 2|p|²/m is 0.02 eV, as a mean over polarisations (0.03 across c and 0.00 along c). The first transition at that point whose mean Kane energy is 1 eV or more lies 2.75 eV higher.", "The polarisations' onsets lie close together: their spread, from where one reaches 1 per μm to where all do, is 0.01 eV.", "Up to 8 eV, the mean ε₂, smoothed, has peaks of 12 at 1.8 eV, 11 at 2.4 eV and 6.8 at 4.1 eV.", "Light of 589 nm lies above the direct gap, so the index there is the real part of a complex one, which we haven't tested and which can change fast with the wavelength. The mean index doesn't rise from 656 nm to 486, where it is 3.19 and 2.70, so it has no Abbe number.", "Sunlight (AM1.5G) offers 44.1 mA/cm² above the band gap of 1.11 eV, of which a film 500 nm thick on a mirror, with no reflection at its front, absorbs 40.8 by direct transitions. With only the radiative loss of a perfect absorber with that gap, a film's efficiency would be 30.6%. That is as uncertain as the absorption near the edge.", "The shift exceeds the gap that it corrects, so the strength of the absorption near the edge is uncertain. Where that absorption is strong, the index is uncertain too, even at long wavelengths. In a magnet one shift for all transitions is crude, and those within an ion's own shell, which colour many such crystals, are missing. With Bi, spin–orbit coupling could lower the edge by anything from almost nothing to about 1.2 eV, depending on which states form it. If p, d or f levels of Bi form a band edge, spin–orbit coupling mixes them, which can brighten a weak or forbidden transition, though not one that parity forbids.", "HSE06 can hold up moments and open a false gap in a compound of a 4d or 5d metal that is really a metal, as many ruthenates and molybdates are.", "The remaining notes are on the crystal's structure and ground state.", "The ground state's band edges weren't searched for again with spin–orbit coupling, so its gap with that may be too wide.", "The crystal has moments on Rh, which has no U, and in our tests on such compounds the gap in r²SCAN+U was typically a third of HSE06's."]}, "run_times": {"this_property": ["HSE06 single point with band energies (36 atoms, 32 k-points, bands at 5 k-points, spin-polarised): 2.3 min on 32 vCPUs (AMD EPYC).", "r²SCAN+U single point with independent-particle optics, 2 runs (36 atoms, 128 k-points, spin-polarised): 75 s (1 k-point for the optics, 81 empty bands) and 34 min (135 empty bands) on 16 vCPUs (AMD EPYC).", "Together these used 11 vCPU-hours."]}}